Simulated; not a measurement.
{"formula": "MnCoP2", "space_group": "Pmc2_1", "property": "band gap", "method": {"name": "HSE06, without phonons or spin–orbit coupling", "program": "dft", "known_error": "In our tests HSE06 closed several narrow gaps, of up to 0.3 eV, and an optical one of 0.75 eV. A zero can also be false where the real crystal has a lower symmetry."}, "notes": ["The run keeps the crystal's symmetry, so it could miss a gap that needs orbitals or charges to order.", "The remaining notes are on the crystal's structure and ground state.", "r²SCAN puts the magnetic metals Cr, Fe and Co too low in energy beside many of their compounds, so one that has been made can seem unstable, most of all where that element is among its competing phases.", "r²SCAN can give a metal moments that are too large, or that the real one lacks, and can choose the wrong order."], "caution": "Some of these results are doubtful; see the notes after them.", "values": {"band_gap_eV": 0.0}, "structure": {"cell": {"a": 3.254, "b": 5.669, "c": 5.066}, "sites": [["Mn", "2a", 0, 0.0454, 0], ["Co", "2b", 0.5, 0.4482, 0.0018], ["P", "2a", 0, 0.3335, 0.3098], ["P", "2b", 0.5, 0.1804, 0.6899]], "relaxed_in": "r²SCAN", "starting_structure": "a calculated one from the Materials Project"}, "ground_state": {"method": "r²SCAN", "program": "dft", "energy_above_hull_meV_per_atom": 55, "band_gap_eV": 0.0, "magnetic_order": "antiferromagnetic"}, "notes_on_the_results": {"notes": ["The moments change markedly in HSE06: one on Mn is 2.83 μB, against 1.79 μB in r²SCAN.", "In a metal a hybrid usually overstates the moments of d electrons, so the larger moment needn't be the right one."]}, "run_times": {"this_property": ["HSE06 single point with band energies (16 atoms, 96 k-points, bands at 12 k-points, spin-polarised): 22 min on 16 vCPUs (Intel Xeon 6975P-C).", "HSE06 single point (16 atoms, 96 k-points, spin-polarised): 13 min on 16 vCPUs (AMD EPYC).", "Together these used 9.2 vCPU-hours."]}}